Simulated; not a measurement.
{"formula": "Fe3Pt", "space_group": "Pmmm", "property": "Bader charges", "method": {"name": "r²SCAN, with Bader's analysis of the density", "program": "our DFT code", "known_error": "In our tests on over 100 crystals, our DFT code's and VASP's mean charges of an element differed by 0.01 e in the median, and by about 0.3 e at most, in perchlorates, where our DFT code's match a calculation with all the electrons."}, "notes": ["Sites are numbered by element in the order of the structure's list, and are given only where an element's atoms differ by 0.05 e or more.", "A Bader charge is not an oxidation state: in a salt it's usually smaller, and in an alloy it also counts how the atoms share the space.", "Our own script averages the atoms' charges, and gives any maximum of the density on a bond between two like atoms of a non-metal or metalloid to those atoms.", "Electrons between the atoms, as in an electride, count as an atom's unless the density has a maximum there.", "The values leave out spin–orbit coupling.", "The remaining notes are on the crystal's structure and ground state.", "r²SCAN puts the magnetic metals Cr, Fe and Co too low in energy beside many of their compounds, so one that has been made can seem unstable, most of all where that element is among its competing phases.", "r²SCAN can give a metal moments that are too large, or that the real one lacks, and can choose the wrong order."], "caution": "The crystal's structure or ground state is in some doubt; see the notes after the results.", "values": {"mean_charges_e": {"Fe": 0.31, "Pt": -0.94}, "charges_of_unlike_sites_e": {"Fe1": 0.07, "Fe2": 0.43}, "mean_basin_volumes_Å3": {"Fe": 11.2, "Pt": 18.3}}, "structure": {"cell": {"a": 2.804, "b": 3.16, "c": 5.853}, "sites": [["Fe", "1a", 0, 0, 0], ["Fe", "2t", 0.5, 0.5, 0.2338], ["Pt", "1c", 0, 0, 0.5]], "relaxed_in": "r²SCAN", "starting_structure": "a calculated one from the Alexandria database"}, "ground_state": {"method": "r²SCAN", "program": "our DFT code", "energy_above_hull_meV_per_atom": 31, "magnetic_order": "ferromagnetic"}, "notes_on_the_results": {"notes": ["The remaining notes are on the crystal's structure and ground state.", "The crystal lies 31 meV per atom above another structure of this formula, one from Alexandria in space group Pm-3n."]}, "run_times": {"this_property": ["Our DFT code, r²SCAN single point with Bader charges (4 atoms, 3,840 k-points, spin-polarised): 31 s on 16 vCPUs (AMD EPYC)."]}}